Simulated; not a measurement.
{"formula": "CoSb2O6", "space_group": "P4_2/mnm", "property": "effective masses", "method": {"name": "r²SCAN+U without spin–orbit coupling or phonons, as the bare bands' conductivity masses, averaged over each edge's carriers at 300 K", "program": "The DFT code and BoltzTraP2 26.3.1"}, "notes": ["A carrier's mass is the harmonic mean over directions.", "The distance to the next band is the least at one k-point, among the states within 0.1 eV of the edge.", "The masses are averaged over magnetic domains.", "The moments are held in their order, which a real crystal may have lost at 300 K. Another order, even of nearly the same energy, can halve or double a heavy mass.", "These masses can depend strongly on the U, and with the same U two codes differed by a quarter in one of our tests. Real carriers in such a crystal may hop as small polarons, which are left out.", "The remaining notes are on the crystal's structure and ground state.", "In our tests on oxides, the gap in r²SCAN with a U missed measured ones by 0.5 eV on average, and was about as often too wide as too narrow.", "r²SCAN+U can choose the wrong magnetic order, or give one to a crystal that really has none."], "caution": "Some of these results are doubtful; see the notes after them.", "structure": {"cell": {"a": 4.671, "c": 9.327}, "sites": [["Co", "2a", 0, 0, 0], ["Sb", "4e", 0, 0, 0.3322], ["O", "4f", 0.3105, 0.3105, 0], ["O", "8j", 0.3011, 0.3011, 0.3266]], "relaxed_in": "r²SCAN+U (U = 2.3 eV on Co)", "starting_structure": "a measured one from the Crystallography Open Database"}, "values": {"electron_mass_mₑ": 0.29, "electron_masses_by_direction_mₑ": {"in the ab plane": 0.3, "along c": 0.26}, "electron_density_of_states_mass_mₑ": 0.28, "effective_density_of_conduction_states_at_300_K_per_cm3": 3.8e+18, "distance_to_the_next_conduction_band_of_its_spin_eV": 2.09, "hole_mass_mₑ": 15, "hole_masses_by_direction_mₑ": {"in the ab plane": 13, "along c": 23}, "hole_density_of_states_mass_mₑ": 11, "effective_density_of_valence_states_at_300_K_per_cm3": 9.4e+20, "distance_to_the_next_valence_band_of_its_spin_eV": 0.0}, "ground_state": {"method": "r²SCAN+U", "program": "dft", "energy_above_hull_meV_per_atom": 0, "magnetic_order": "antiferromagnetic"}, "notes_on_the_results": {"notes": ["The magnetic cell is twice as large as the crystal's primitive cell. That folds the bands, so the next band can be the same one, brought from another wavevector."], "on_the_method": {"known_error": "We have no test on magnets or on bands as narrow as its holes', whose masses depend strongly on the functional and the U, and whose real carriers often hop as small polarons."}}, "run_times": {"this_property": ["r²SCAN+U single point with band energies, 6 runs (36 atoms, 96 k-points, spin-polarised): from 1.9 min (bands at 73 k-points) to 6.1 min (bands at 320 k-points) on 16 vCPUs, summing to 24 min.", "BoltzTraP2, band interpolation and Boltzmann transport (36 atoms, 10 bands, 255 irreducible k-points): 9 s on 4 vCPUs (AMD EPYC).", "Together these used 6.4 vCPU-hours."]}}